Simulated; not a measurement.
{"formula": "Cs2B12I12", "space_group": "R-3", "property": "Bader charges", "method": {"name": "r²SCAN+rVV10, with Bader's analysis of the density", "program": "our DFT code", "known_error": "In our tests on over 100 crystals, our DFT code's and VASP's mean charges of an element differed by 0.01 e in the median, and by about 0.3 e at most, in perchlorates, where our DFT code's match a calculation with all the electrons."}, "notes": ["A Bader charge is not an oxidation state: in a salt it's usually smaller, and in an alloy it also counts how the atoms share the space.", "Our own script averages the atoms' charges, and gives any maximum of the density on a bond between two like atoms of a non-metal or metalloid to those atoms.", "The values leave out spin–orbit coupling.", "The remaining notes are on the crystal's structure and ground state.", "The gap in r²SCAN+rVV10 is typically 20 to 30% too narrow, by our tests.", "With spin–orbit coupling a gap in r²SCAN+rVV10 is usually too narrow, so it needn't be nearer the real one than the gap without."], "caution": "The crystal's structure or ground state is in some doubt; see the notes after the results.", "structure": {"cell": {"a": 10.412, "c": 49.985}, "sites": [["Cs", "6c", 0, 0, 0.1263], ["Cs", "6c", 0, 0, 0.2879], ["B", "18f", 0.0233, 0.1088, 0.527], ["B", "18f", 0.0385, 0.1755, 0.4935], ["B", "18f", 0.0348, 0.9229, 0.9731], ["B", "18f", 0.0562, 0.8748, 0.0064], ["I", "18f", 0.0224, 0.7546, 0.1831], ["I", "18f", 0.0488, 0.2458, 0.5616], ["I", "18f", 0.0472, 0.2557, 0.6509], ["I", "18f", 0.0765, 0.8236, 0.9384]], "relaxed_in": "r²SCAN+rVV10", "starting_structure": "a calculated one from the Materials Project"}, "values": {"mean_charges_e": {"Cs": 0.84, "B": 0.18, "I": -0.32}, "mean_basin_volumes_Å3": {"Cs": 40.0, "B": 7.2, "I": 47.4}}, "ground_state": {"method": "r²SCAN+rVV10", "program": "our DFT code", "energy_above_hull_meV_per_atom": 0, "magnetic_order": "none"}, "notes_on_the_results": {"notes": ["The basins leave out 6% of the cell, where the density is under 0.001 electrons per bohr³.", "The remaining notes are on the crystal's structure and ground state.", "The ground state's band edges weren't searched for again with spin–orbit coupling, so its gap with that may be too wide."]}, "run_times": {"this_property": ["Our DFT code, r²SCAN+rVV10 single point with Bader charges (52 atoms, 32 k-points): 83 s on 16 vCPUs (Intel Xeon)."]}}